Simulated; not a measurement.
{"title": "A matched pair for the selective deposition of Ru: RuO₄, with no inhibitor, on Ru(0001) and on fluorinated SiO₂", "precursor": "RuO₄ [ruthenium tetroxide]", "co-reactant": "H₂ [hydrogen]", "series": ["Selective deposition: each precursor, with no inhibitor, on two surfaces. The first is bare Ru(0001), and the second is amorphous SiO₂ with 4.1 F per nm²", "Selective deposition: RuO₄ [ruthenium tetroxide], with no inhibitor, on two surfaces. The first is bare Ru(0001), and the second is each member in turn"], "method": "Plane-wave PAW DFT, on periodic slabs. Learned potentials quenched any glass and proposed the poses and paths, and r²SCAN+rVV10 refined the lowest, so it gives the structures, bond lengths and charges. The other functionals' energies are single points on those structures, with hybrids only where the slab has a gap. A lower pose or path may exist, and only a few sorts of first reaction were searched.", "known_errors": "Such calculations failed our test of whether they predict a measured selectivity. A kinetic rule, which we fixed beforehand, turned their energies into a call of growth on one surface, on the other, or with no selectivity. It was right for 22 of 50 published cases (44%), where always saying “no selectivity” is right for 25. Of the 25 selective cases it got 6 and had 3 backwards, and it called 9 of the other 25 selective. Where all the functionals agreed it was right for 19 of 38. On 24 further cases it got 11, as does that same guess. This tests the slabs, the energies and that rule together, and says nothing of any one energy's accuracy. The simpler comparisons of rates that are given here weren't tested themselves, and neither they nor the methods' agreement should be read as a forecast of whether or where a film grows. Each surface is one small, ideal patch, which is taken to stay as it is. A rate is that of the most reactive site that was found, however scarce, so a face with few such sites can seem as reactive as one with many. Steps, grain boundaries, dirt, later reactions, the precursor's decomposition in the gas and the growth of nuclei are left out, so a ratio of first steps' rates isn't a film's selectivity. This method's transition states missed our check against measurements: r²SCAN+rVV10 put 18 of 19, mostly of small molecules on silicon and metals, lower against the gas than experiments do, and was off by 0.38 eV on average (76% of their mean size, or 3.7 decades in a rate at 250 °C), and rev-vdW-DF2 by 0.30 eV (59%). A second check judged r²SCAN+rVV10's mean errors by pass marks that we fixed beforehand. Its measurements are mostly of small molecules, and its desorptions mostly of weakly bound ones, near 200 K. The 55 free-energy barriers to desorption from metals were 22% off, mostly too high, which passes, but is no better than guessing one value for all (rev-vdW-DF2 was 30% off, mostly too low, and misses). Without Au and Ag r²SCAN+rVV10's error is 32%, which would miss. The 31 on bare oxides and graphite were 18% off, which passes (rev-vdW-DF2 was 29% off, and misses). The 20 prefactors of desorption were 1.5 decades off, mostly too high, which only just passes, but is no better than guessing one value for all. The 16 free-energy barriers to a first reaction on metals were 26% off, mostly too low, which misses (rev-vdW-DF2 was 26% off, mostly too low, and misses). The 14 free-energy barriers to a layer's decomposition on metals were 51% off, mostly too high, which misses, and is no better than guessing one value for all (rev-vdW-DF2 was 50% off, and misses). The worst was four times too high, in a perfect layer that left its fragments no free site, and 3 more layers gave no value. The 10 chances that a precursor reacts at a collision were 4.2 decades off, too high in 8, which misses, and is no better than guessing one value for all (rev-vdW-DF2 was 4.0 decades off, too high in 8, and misses). About half of those references are our estimates from the dose that saturates a face, whereas the calculation is for its best site. The 12 chances that H₂ or CH₄ reacts at a collision with a metal were 1.6 decades off, too high in 12, which passes (rev-vdW-DF2 was 1.0 decades off, too high in 10, and passes). The 43 full layers' densities were 27% off, which misses. On metals the outcome was right for 42 of 43 molecules that react on heating, and 18 of 27 that leave whole, which misses. Another 5 of its slowest cases hadn't ended. No rate was checked for a precursor of Mo, Ru or Hf, on a native oxide, or for any precursor on a layer. The fluorinated SiO₂ slab isn't in its lowest form. The values here count from the slab as it was prepared, unless they say otherwise.", "definitions": "Energies are electronic ones, in eV, with no zero-point term. A binding energy, a top and a reaction energy count from the surface and the molecule apart, and are negative where they lie lower. A reaction's top is its highest saddle, or what stands in for one, and its products may lie higher still. Its barrier is that top above the whole molecule's bound state, as it's given. No barrier was searched between that state and the gas or a path's start, so the desorption barrier is taken as the binding's size. A reaction's values are those of the site where its path was followed, and its product may lie lower at another. A table of the fastest reaction's rates takes each method's own fastest at each temperature. A star marks what is bound to the surface, and ·H a molecule or ligand that has taken up a hydrogen.", "rates": {"about": "Rates are by transition-state theory, from each named method's energies on r²SCAN+rVV10's structures, with a value for each temperature. The spread is the range of the methods' logarithms. rev-vdW-DF2 and optB88-vdW are close kin, so their agreement shows little. Gases are ideal, with their translation, rigid rotation, symmetry number and spin. Calculated vibrations are r²SCAN+rVV10's harmonic ones, of the whole molecule and of the surface's light atoms that it engages. A small imaginary one counts as real, and any under 50 cm⁻¹ is raised to that. Estimated vibrations come from a rule of ours, which turns a gas's rigid motions into soft vibrations and is fitted to calculated ones, so their prefactors are only typical ones. On 919 calculated states, most of them outside that fit, it misses the free energy's thermal part by 12% on average (about 13-fold in a rate at 280 °C), and by far more with bulky ligands, so it's shifted to match a like calculated state where there is one. Every site is taken to cover 0.2 nm², to match the calculated one, to ignore its neighbours and to trap each molecule that strikes it while it's empty. Desorption follows from that by detailed balance. “At once” marks a constant over kT/h, about 10¹³ s⁻¹, where this theory fails and no spread is given. A reaction's rate is how fast an unreacted site is converted for good, if that were its only reaction. A product can fall back until its by-product leaves, or until a further step uses it up, which is assumed to take a second. Only the time that a site spends unreacted is counted, so a rate can exceed that step's. An H atom that splits off an arriving molecule on a metal is assumed not to return. The rate includes the wait for a molecule, so it can't exceed the collisions, and methods that all reach that limit may still differ on the barrier. Tunnelling, other conformers and a weakly bound molecule's free gliding are left out, so the spread isn't the whole error. These are single steps on an ideal face, and not rates of growth.", "celsius": [150, 250, 350], "pressures_Pa": {"precursor": 10, "co-reactant": 100}}, "surfaces": {"Ru(0001)": {"is": "bare Ru(0001)", "work_function_eV": {"r²SCAN+rVV10": 5.15}}, "fluorinated SiO₂": {"is": "amorphous SiO₂ with 4.1 F per nm²", "note": "This is one patch of 1.5 nm² of one glass, whose sites differ from each other and from other patches'. It has strained small rings, and hollows about 5 Å deep. Its highest filled level lies at its back.", "slab's_band_edges_from_the_vacuum_eV": {"r²SCAN+rVV10": {"highest_filled": -8.84, "lowest_empty": -2.34}, "HSE06-D3(BJ)": {"highest_filled": -9.82, "lowest_empty": -2.16}}}}, "precursor_on_the_clean_surfaces": {"Ru(0001)": {"cell": "1.01 nm², 64 atoms before the gas, 3×3 k-points and 540 eV", "doubts": ["Some of these results are doubtful; see the notes after them."], "whole_molecule": {"held_by": "9 bonds between its O and the face's Ru and 1 bond between its Ru and the face's Ru", "shortest_distances_Å": {"its O to the face's Ru": 2.13, "its Ru to the face's Ru": 2.78}, "its_most_stretched_bond": "Ru–O, by 17%", "bader_charge_of_the_bound_molecule_e": -1.9, "binding_energy_eV": {"r²SCAN+rVV10": -4.76, "rev-vdW-DF2": -4.09, "optB88-vdW": -4.15, "spread": "0.67 eV (14%)"}, "vibrations": "calculated", "desorption": {"log10_prefactor_per_second_at_250_C": 16.8, "log10_rate_constant_per_second": {"r²SCAN+rVV10": [-39.2, -28.5, -21.2], "rev-vdW-DF2": [-31.1, -21.9, -15.7], "optB88-vdW": [-31.9, -22.5, -16.2], "spread": [8.1, 6.6, 5.5]}}}, "fastest_reaction_by_r²SCAN+rVV10_at_250_C": {"equation": "RuO₄ → RuO₃* + O*", "doubts": ["Some of these results are doubtful; see the notes after them."], "sort": "scission of its Ru–O bond", "lengths_at_its_top_Å": {"Ru–O, parting": 2.31}, "bader_charge_of_the_gas's_atoms_at_its_end_e": -2.4, "barrier_eV": "Its top lies below the bound state that is given.", "top_eV": {"r²SCAN+rVV10": -5.26, "rev-vdW-DF2": -4.54, "optB88-vdW": -4.56, "spread": "0.72 eV (14%)"}, "reaction_energy_eV": {"r²SCAN+rVV10": -5.64, "rev-vdW-DF2": -4.83, "optB88-vdW": -4.86, "spread": "0.81 eV (14%)"}, "vibrations": "calculated", "notes_on_the_results": {"doubts": ["One of its bonds parts where no saddle was located, so its saddle is that of another stage.", "Its reaction energy is that of a lower form of the product, to which no way was calculated."]}}, "log10_rate_of_the_fastest_reaction_per_site_per_second": {"r²SCAN+rVV10": [4.3, 4.3, 4.2], "rev-vdW-DF2": [4.3, 4.3, 4.2], "optB88-vdW": [4.3, 4.3, 4.2], "spread": [0.0, 0.0, 0.0]}, "notes_on_the_results": {"doubts": ["The search for poses also met a reacted state (RuO₄ → RuO₂* + O* + O*) at about -6.7 eV in r²SCAN+rVV10, below the bound molecule and every product on the surface that is given. No path to it is given, so the molecule may be held more firmly than these values and rates suggest.", "One of its paths starts from a minimum at about -5.3 eV in r²SCAN+rVV10, which lies below the bound molecule but wasn't counted as whole. A molecule that settles there is held more firmly, and may face higher barriers, than is given."]}}, "fluorinated SiO₂": {"cell": "1.45 nm², 95 atoms before the gas, 1×1 k-points and 570 eV", "whole_molecule": {"held_by": "no bond or hydrogen bond, going by distances", "shortest_distances_Å": {"its Ru to the face's O": 3.3}, "bader_charge_of_the_bound_molecule_e": -0.01, "binding_energy_eV": {"r²SCAN+rVV10": -0.51, "rev-vdW-DF2": -0.4, "optB88-vdW": -0.6, "HSE06-D3(BJ)": -0.61, "ωB97M-V": -0.5, "spread": "0.21 eV (41%)"}, "vibrations": "calculated", "desorption": {"log10_prefactor_per_second_at_250_C": 15.2, "log10_rate_constant_per_second": {"r²SCAN+rVV10": [10.4, 11.3, 11.9], "rev-vdW-DF2": [11.7, 12.4, 12.8], "optB88-vdW": [9.3, 10.5, 11.2], "HSE06-D3(BJ)": [9.2, 10.4, 11.1], "ωB97M-V": [10.5, 11.4, 12.0], "spread": [2.5, 2.0, 1.7]}}}, "fastest_reaction_by_r²SCAN+rVV10_at_250_C": {"equation": "RuO₄ → RuO₄, which only trades O with the face, and is left with no bond to it", "doubts": ["Some of these results are doubtful; see the notes after them."], "sort": "scission of its Ru–O bond", "lengths_at_its_top_Å": {"Ru–O, parting": 2.13, "O–Si, parting": 3.08, "Ru–O, forming": 1.9, "O–Si, forming": 1.62}, "bader_charge_of_the_gas's_atoms_at_its_end_e": -1.06, "barrier_eV": {"r²SCAN+rVV10": 2.33, "rev-vdW-DF2": 2.28, "optB88-vdW": 2.37, "HSE06-D3(BJ)": 2.67, "ωB97M-V": 2.47, "spread": "0.39 eV (17%)"}, "top_eV": {"r²SCAN+rVV10": 1.81, "rev-vdW-DF2": 1.88, "optB88-vdW": 1.77, "HSE06-D3(BJ)": 2.06, "ωB97M-V": 1.97, "spread": "0.29 eV (16%)"}, "reaction_energy_eV": {"r²SCAN+rVV10": -0.34, "rev-vdW-DF2": -0.23, "optB88-vdW": -0.37, "HSE06-D3(BJ)": -0.37, "ωB97M-V": -0.31, "spread": "0.14 eV (41%)"}, "vibrations": "calculated and estimated", "log10_prefactor_per_second_at_250_C": 11.1, "notes_on_the_results": {"doubts": ["Bonds other than its own changed too, and the energies include that.", "Its product is a neutral RuO₄ with no bond to the face, which could desorb. That wasn't calculated, so its rate isn't that of anything's staying, and leaves out any escape before that product falls back."]}}, "log10_rate_of_the_fastest_reaction_per_site_per_second": {"r²SCAN+rVV10": [-19.6, -18.1, -15.2], "rev-vdW-DF2": [-20.8, -18.8, -15.8], "optB88-vdW": [-19.2, -17.7, -14.8], "HSE06-D3(BJ)": [-20.8, -19.2, -17.2], "ωB97M-V": [-21.7, -19.6, -16.5], "spread": [2.5, 1.9, 2.4]}, "other_reactions": [{"equation": "RuO₄ → RuO₄*, with its Ru=O added across a bond of the face's Si, which opens", "doubts": ["Some of these results are doubtful; see the notes after them."], "r²SCAN+rVV10": {"top_eV": 0.52, "reaction_energy_eV": 0.51}, "notes_on_the_results": {"doubts": ["At 250 °C its product mostly falls back.", "A stretch of its way has no located saddle, and a higher one may lie there.", "Its product is only a shoulder just past the saddle, and no settled form of it was found.", "Its top has no imaginary vibration among the atoms that were moved, so it's very flat, or needs more of the face to move."]}}, {"equation": "F* + RuO₄ → RuO₄F*, bound by one of its O in the place of that F", "doubts": ["Some of these results are doubtful; see the notes after them."], "r²SCAN+rVV10": {"top_eV": 0.99, "reaction_energy_eV": 0.97}, "notes_on_the_results": {"doubts": ["At 250 °C its product mostly falls back.", "Its product is only a shoulder just past the saddle, and no settled form of it was found.", "Its saddle is very loose, or another motion's."]}}]}}, "co_reactant_on_the_clean_surface": {"Ru(0001)": {"cell": "1.01 nm², 64 atoms before the gas, 3×3 k-points and 510 eV", "doubts": ["Some of these results are doubtful; see the notes after them."], "whole_molecule": {"held_by": "2 bonds between its H and the face's Ru", "shortest_distances_Å": {"its H to the face's Ru": 1.7}, "its_most_stretched_bond": "H–H, by 28%", "bader_charge_of_the_bound_molecule_e": -0.07, "binding_energy_eV": {"r²SCAN+rVV10": -0.68, "rev-vdW-DF2": -0.51, "optB88-vdW": -0.43, "spread": "0.25 eV (37%)"}, "vibrations": "calculated", "desorption": {"log10_prefactor_per_second_at_250_C": 14.7, "log10_rate_constant_per_second": {"r²SCAN+rVV10": [7.1, 8.5, 9.5], "rev-vdW-DF2": [9.1, 10.2, 10.9], "optB88-vdW": [10.1, 11.0, 11.6], "spread": [3.0, 2.5, 2.1]}}}, "fastest_reaction_by_r²SCAN+rVV10_at_250_C": {"equation": "H₂ → H* + H*", "doubts": ["Some of these results are doubtful; see the notes after them."], "sort": "scission of its H–H bond", "lengths_at_its_top_Å": {"H–H, parting": 1.17}, "bader_charge_of_the_gas's_atoms_at_its_end_e": -0.56, "barrier_eV": {"r²SCAN+rVV10": 0.02, "rev-vdW-DF2": 0.03, "optB88-vdW": 0.04, "spread": "0.02 eV"}, "top_eV": {"r²SCAN+rVV10": -0.66, "rev-vdW-DF2": -0.48, "optB88-vdW": -0.38, "spread": "0.28 eV (42%)"}, "reaction_energy_eV": {"r²SCAN+rVV10": -1.38, "rev-vdW-DF2": -1.17, "optB88-vdW": -1.04, "spread": "0.34 eV (25%)"}, "vibrations": "calculated", "notes_on_the_results": {"doubts": ["By r²SCAN+rVV10 at 250 °C its H could return within a second, so its rate holds only if that H is carried off."]}}, "log10_rate_of_the_fastest_reaction_per_site_per_second": {"r²SCAN+rVV10": [6.3, 6.2, 6.2], "rev-vdW-DF2": [6.3, 6.2, 6.2], "optB88-vdW": [6.3, 6.2, 6.2], "spread": [0.0, 0.0, 0.0]}, "notes_on_the_results": {"doubts": ["The bound molecule has a bond far longer than in the gas (H–H, by 28%), so it's only loosely called whole."]}}}, "comparison": {"about": "These are calculated steps on ideal slabs, and no forecast of whether or where a film grows, even where the methods agree. A rule that we built on such steps called 22 of 50 published cases of selective deposition rightly (44%), where always saying “no selectivity” gets 25. What follows comes from the same states as the rates above. The precursor's uptake is how often an empty site gains it for at least a second. Where the bound molecule stays that long, every collision is assumed to count, less any that a calculated saddle before that state turns back. Otherwise it's the collisions times the chance of its likeliest reaction that leaves its central atom there. It has a range where a product can fall back or carry that atom off, or where the whole molecule, if it ignored its neighbours, would fill most sites but leaves within a second, as the further step that uses that state up takes a second or no time. Where r²SCAN+rVV10 has a by-product leave within that second, its calculated exit is the further step, and gives no range.", "log10_of_the_precursor's_uptake_on_Ru(0001)_over_that_on_fluorinated SiO₂": {"r²SCAN+rVV10": ["11.2 to 23.9", "9.9 to 22.5", "8.9 to 21.5"], "rev-vdW-DF2": ["12.4 to 25.1", "10.8 to 23.5", "9.7 to 22.4"], "optB88-vdW": ["10.8 to 23.5", "9.6 to 22.2", "8.6 to 21.3"], "spread": [1.6, 1.3, 1.1]}, "at_250_C": "By r²SCAN+rVV10, on Ru(0001) the precursor binds by 4.8 eV and stays, and is assumed to be taken up at every collision, which is an upper limit, as any barrier on its way in is left out. On fluorinated SiO₂ the precursor is taken up by reacting (RuO₄ → RuO₄*, with its Ru=O added across a bond of the face's Si, which opens), at under 10^-10 s⁻¹, or at about 10^-6 s⁻¹ if that product, which can fall back, is used up at once. On fluorinated SiO₂ part of that reaction's way has no calculated top, so the rate may be too high. Its calculated uptake is at least tenfold faster on Ru(0001) by all 3 methods."}}